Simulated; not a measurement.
{"formula": "Sr2V2O7", "space_group": "P-1", "property": "refractive index and optical absorption", "method": {"name": "r²SCAN by independent particles, moved to HSE06's gap, without excitons, local fields, phonons or spin–orbit coupling", "program": "dft", "known_error": "In our tests on 54 crystals with direct gaps over 1.2 eV, it missed the refractive index measured below the gap by 3% on average, while Abbe numbers were about a quarter too high, and absorption near the edge was often only half the measured."}, "notes": ["The onsets share the error of HSE06's gap. In our tests on 35 oxides of early transition metals to which it gave over 4 eV, HSE06's gap was always wider than the measured one, mostly an edge of absorption, by 1.0 eV on average.", "Coordinates of k are in the reciprocal axes of the conventional cell.", "The remaining notes are on the crystal's structure and ground state.", "A crystal with this formula and space group has been made, but this one began from another, predicted structure, and needn't have the same arrangement of atoms.", "In our tests on thirteen oxides of pentavalent V, the gap in r²SCAN was from 13% narrower than the measured one to 30% wider, and more often wider."], "caution": "The crystal's structure or ground state is in some doubt; see the notes after the results.", "structure": {"cell": {"a": 6.844, "b": 7.13, "c": 7.233, "alpha": 88.55, "beta": 63.9, "gamma": 84.57}, "sites": [["Sr", "2i", 0.2142, 0.4235, 0.2256], ["Sr", "2i", 0.2486, 0.8496, 0.8225], ["V", "2i", 0.2193, 0.9405, 0.3467], ["V", "2i", 0.3191, 0.3382, 0.7292], ["O", "2i", 0.0319, 0.9031, 0.6233], ["O", "2i", 0.1496, 0.212, 0.9305], ["O", "2i", 0.1827, 0.4378, 0.599], ["O", "2i", 0.2351, 0.7798, 0.1798], ["O", "2i", 0.3848, 0.1087, 0.2311], ["O", "2i", 0.3891, 0.5122, 0.8412], ["O", "2i", 0.448, 0.8088, 0.4254]], "relaxed_in": "r²SCAN", "starting_structure": "a guess, made by putting other elements into another crystal's structure, and relaxing or resizing it with learned potentials"}, "values": {"refractive_index_at_long_wavelengths": 1.96, "electronic_permittivity": 3.85, "refractive_index_at_589_nm": 2.01, "refractive_index_at_589_nm_by_polarisation": {"at 18° from c": 1.97, "at 54° from a": 2.03, "at 29° from b": 2.04}, "birefringence_at_long_wavelengths": 0.067, "birefringence_at_589_nm": 0.075, "abbe_number": 27, "onset_of_direct_absorption_at_1_per_μm_eV": 4.66, "onset_above_band_gap_eV": 0.14, "onset_of_direct_absorption_at_10_per_μm_eV": 4.93, "direct_absorption_at_589_nm_per_μm": 0, "efficiency_of_an_ideal_solar_cell_0.5_μm_thick_by_direct_absorption_percent": 0.0}, "ground_state": {"method": "r²SCAN", "program": "dft", "energy_above_hull_meV_per_atom": 14, "magnetic_order": "none"}, "notes_on_the_results": {"notes": ["Every transition is moved up by 1.31 eV, which makes the least direct gap 4.55 eV, as in HSE06. The band gap in HSE06 is 4.52 eV, and without phonons nothing is absorbed between the two.", "The transition across r²SCAN's least direct gap, at a point near k = (0.19, 0.39, 0.51), is forbidden or nearly so: its Kane energy 2|p|²/m is under 0.01 eV. The first transition at that point whose mean Kane energy is 1 eV or more lies 2.80 eV higher.", "Some polarisation reaches 1 per μm at 4.57 eV, and at 4.77 eV all of them do, a spread of 0.20 eV. The first polarisation lies at 22° from b and the last at 26° from c, 77° apart.", "Up to 12 eV, the mean ε₂, smoothed, has peaks of 5.2 at 6.0 eV, 5.2 at 7.3 eV and 5.2 at 8.9 eV.", "The remaining notes are on the crystal's structure and ground state.", "The crystal lies 14 meV per atom above another structure of this formula, in space group P4_1."]}, "run_times": {"this_property": ["HSE06 single point with band energies (22 atoms, 3×3×3 k-mesh, bands at 3 k-points): 30 s on 16 vCPUs (AMD EPYC).", "r²SCAN single point with independent-particle optics, 2 runs (22 atoms, 60 k-points): 15 s (1 k-point for the optics, 75 empty bands) and 4.1 min (108 empty bands) on 16 vCPUs (AMD EPYC).", "Together these used 78 vCPU-minutes."]}}